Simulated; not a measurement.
{"formula": "SrCa2F6", "space_group": "I4/mmm", "property": "effective masses", "method": {"name": "r²SCAN without spin–orbit coupling or phonons, as the bare bands' conductivity masses, averaged over each edge's carriers at 300 K", "program": "The DFT code and BoltzTraP2 26.3.1", "known_error": "In our tests against HSE06 with spin–orbit coupling, r²SCAN's mean masses were 8% off for the electrons of 12 semiconductors and 13% off for the holes of nine, which were mostly too light."}, "notes": ["A carrier's mass is the harmonic mean over directions.", "The distance to the next band is the least at one k-point, among the states within 0.1 eV of the edge.", "Coordinates of k are in the reciprocal axes of the conventional cell.", "The remaining notes are on the crystal's structure and ground state.", "The gap of a halide in r²SCAN is typically 25 to 35% too narrow, by our tests."], "values": {"electron_mass_mₑ": 0.61, "electron_masses_by_direction_mₑ": {"in the ab plane": 0.59, "along c": 0.66}, "electron_density_of_states_mass_mₑ": 0.6, "effective_density_of_conduction_states_at_300_K_per_cm3": 1.2e+19, "conduction_bottom_at": "Γ", "distance_to_the_next_conduction_band_eV": 1.1, "hole_mass_mₑ": 2.8, "hole_masses_by_direction_mₑ": {"in the ab plane": 2.5, "along c": 3.6}, "hole_density_of_states_mass_mₑ": 7.7, "effective_density_of_valence_states_at_300_K_per_cm3": 5.3e+20, "valence_top_at": "zone-boundary point k = (0.5, 0.5, 0)", "distance_to_the_next_valence_band_eV": 0.0}, "structure": {"cell": {"a": 3.922, "c": 16.75}, "sites": [["Sr", "2a", 0, 0, 0], ["Ca", "4e", 0, 0, 0.3301], ["F", "4d", 0, 0.5, 0.25], ["F", "8g", 0, 0.5, 0.0893]], "relaxed_in": "r²SCAN", "starting_structure": "a calculated one from the Alexandria database"}, "ground_state": {"method": "r²SCAN", "program": "dft", "energy_above_hull_meV_per_atom": 14, "magnetic_order": "none"}, "run_times": {"this_property": ["r²SCAN single point with band energies (9 atoms, 64 k-points, bands at 60 k-points): 6 s on 4 vCPUs (AMD EPYC).", "r²SCAN single point with band energies, 4 runs (9 atoms, 64 k-points): from 4 s (bands at 250 k-points) to 8 s (bands at 320 k-points) on 16 vCPUs, summing to 24 s.", "BoltzTraP2, band interpolation and Boltzmann transport (9 atoms, 9 bands, 557 irreducible k-points): 12 s on 4 vCPUs (AMD EPYC).", "Together these used 7.6 vCPU-minutes."]}}